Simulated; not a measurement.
{"formula": "AgMg2InS4", "space_group": "Cm", "property": "refractive index and optical absorption", "method": {"name": "r²SCAN by independent particles, moved to HSE06's gap, without excitons, local fields, phonons or spin–orbit coupling", "program": "dft", "known_error": "In our tests on 54 crystals with direct gaps over 1.2 eV, it missed the refractive index measured below the gap by 3% on average, while Abbe numbers were about a quarter too high, and absorption near the edge was often only half the measured."}, "notes": ["The onsets share the error of HSE06's gap. In our tests on 80 compounds of Cu or Ag, HSE06 missed the measured gap by 0.35 eV on average, and was usually too narrow.", "The remaining notes are on the crystal's structure and ground state.", "r²SCAN puts Cu's and Ag's filled d levels too high, so such a compound's gap is typically 0.6 to 1.1 eV too narrow, and can close."], "caution": "Some of these results are doubtful; see the notes after them.", "values": {"refractive_index_at_long_wavelengths": 2.2, "electronic_permittivity": 4.84, "refractive_index_at_589_nm": 2.35, "refractive_index_at_589_nm_by_polarisation": {"along b": 2.28, "nearly perpendicular to the bc plane": 2.36, "at 4° from c": 2.42}, "birefringence_at_long_wavelengths": 0.033, "birefringence_at_589_nm": 0.133, "abbe_number": null, "onset_of_direct_absorption_at_1_per_μm_eV": 1.93, "onset_above_band_gap_eV": 0.23, "onset_of_direct_absorption_at_10_per_μm_eV": 3.99, "direct_absorption_at_589_nm_per_μm": 1.3, "efficiency_of_an_ideal_solar_cell_0.5_μm_thick_by_direct_absorption_percent": 21.8}, "structure": {"cell": {"a": 14.794, "b": 4.067, "c": 7.064, "beta": 117.36}, "sites": [["Ag", "2a", 0, 0, 0], ["Mg", "2a", 0.2298, 0, 0.5718], ["Mg", "2a", 0.7373, 0, 0.086], ["In", "2a", 0.4774, 0, 0.513], ["S", "2a", 0.1899, 0, 0.1998], ["S", "2a", 0.4143, 0, 0.7735], ["S", "2a", 0.6698, 0, 0.6888], ["S", "2a", 0.9283, 0, 0.2777]], "relaxed_in": "r²SCAN", "starting_structure": "a calculated one, made by putting other elements into a structure from the Materials Project or the Crystallography Open Database and relaxing it with the learned potential PET-OMat"}, "ground_state": {"method": "r²SCAN", "program": "dft", "energy_above_hull_meV_per_atom": 37, "magnetic_order": "none"}, "notes_on_the_results": {"notes": ["Every transition is moved up by 0.65 eV, which makes the least direct gap 1.72 eV, as in HSE06. That is also its band gap, to within 0.02 eV.", "The transition across r²SCAN's least direct gap, at Γ, is weak: its Kane energy 2|p|²/m is 0.71 eV, as a mean over polarisations. The first transition at that point whose mean Kane energy is 1 eV or more lies 0.53 eV higher.", "Some polarisation reaches 1 per μm at 1.74 eV, and at 2.26 eV all of them do, a spread of 0.51 eV. The first polarisation lies along b and the last at 28° from a, 90° apart.", "Up to 9 eV, the mean ε₂, smoothed, has a peak of 7.5 at 8.5 eV.", "Light of 589 nm lies above the direct gap, so the index there is the real part of a complex one, which we haven't tested and which can change fast with the wavelength. The mean index rises by 0.0210 from 656 to 486 nm, for an Abbe number of 64.4, which doesn't count, since the crystal absorbs at or near those wavelengths.", "Sunlight (AM1.5G) offers 22.3 mA/cm² above the band gap of 1.70 eV, of which a film 500 nm thick on a mirror, with no reflection at its front, absorbs 16.9. With only the radiative loss of a perfect absorber with that gap, a film's efficiency would be 21.8%."]}, "run_times": {"this_property": ["HSE06 single point with band energies (8 atoms, 80 k-points, bands at 2 k-points): 27 s on 16 vCPUs (AMD EPYC).", "r²SCAN single point with independent-particle optics, 2 runs (8 atoms, 96 k-points): 17 s (1 k-point for the optics, 13 empty bands) and 7.5 min (36 empty bands) on 4 vCPUs (AMD EPYC).", "Together these used 39 vCPU-minutes."]}}